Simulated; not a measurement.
{"formula": "Ca3Al2Si3O12", "space_group": "Ia-3d", "property": "sound speeds, the Debye temperature, and rough estimates of the thermal conductivity", "method": {"name": "Christoffel's equation for sound, starting from the crystal as relaxed in LDA", "program": "dft", "run_in": "LDA", "by_quantity": ["Debye temperature, longitudinal speed of sound, transverse speed of sound: LDA, from the elastic constants"], "in_general": "The elastic constants, from strained cells in the ground state's own method, give the speeds and the Debye temperature. Cahill's model gives the conductivity of a glass, and Slack's formula a rough one for the crystal, with no scattering calculated and the anharmonicity guessed from Poisson's ratio. In our test on 51 measured crystals, with r²SCAN's elastic constants, Slack's was typically off by a factor of 2.6, either way. The ground state's own program gives the stresses. Our own scripts fit the elastic constants to them, and apply the published formulas."}, "values": {"longitudinal_sound_speed_of_a_polycrystal_in_km/s": 9.29, "shear_sound_speed_of_a_polycrystal_in_km/s": 5.39, "Debye_mean_of_the_sound_speeds_in_km/s": 5.98, "highest_sound_speed_in_any_direction_in_km/s": 9.46, "lowest_sound_speed_in_any_direction_in_km/s": 5.25, "acoustic_impedance_of_a_polycrystal_in_MRayl": 34.6, "Debye_temperature_from_the_elastic_constants_in_K": 826, "least_lattice_thermal_conductivity_at_300_K_by_Cahill's_model_in_W/(m_K)": 1.61, "lattice_thermal_conductivity_at_300_K_by_Slack's_formula_in_W/(m_K)": 7.2}, "structure": {"cell": {"a": 11.713}, "sites": [["Ca", "24c", 0.125, 0, 0.25], ["Al", "16a", 0, 0, 0], ["Si", "24d", 0.375, 0, 0.25], ["O", "96h", 0.0377, 0.0465, 0.6509]], "relaxed_in": "LDA", "starting_structure": "a measured one from the Crystallography Open Database"}, "notes_on_the_results": {"notes": ["Sound, from the elastic constants by the DFT code's LDA: in a polycrystal 9.29 km/s lengthwise and 5.39 in shear, from a bulk modulus of 177 GPa, a shear modulus of 108 GPa and a density of 3.72 g/cm³. Its acoustic impedance is 34.6 MRayl.", "The three waves' speeds in km/s are 9.46, 5.25 and 5.25 along a. Over all directions they range from 5.25 to 9.46.", "Debye temperature: 826 K, from a mean speed of 5.98 km/s, which is over the single crystal's directions and weights the slowest waves most.", "Cahill's model gives 1.61 W/(m K) at 300 K for the conductivity that its lattice would have as a glass, which is roughly the least that it could have.", "Slack's formula gives 7.2 W/(m K) at 300 K, for 80 atoms in the primitive cell and a Grüneisen parameter of 1.48, which is only guessed from Poisson's ratio, 0.25. No scattering of phonons was calculated."]}, "run_times": {"this_calculation": ["LDA relaxation in a fixed cell for the elastic constants, 2 runs (80 atoms, 3×3×3 k-mesh): 23 s (5 steps) and 1.8 min (4 steps) on 16 vCPUs."]}}